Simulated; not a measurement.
{"formula": "Sr2YSbO6", "space_group": "P2_1/c", "property": "point defect", "of": {"defect": "La on Sr's site"}, "method": {"name": "r²SCAN supercell at one k-point, searched from several starting structures in PBEsol, corrected for its size, and set against HSE06's band edges", "program": "VASP 6.6.1, with our DFT code for the band edges and the permittivity, and pydefect 0.10.1 for the correction"}, "notes": ["Charges from +1 to −1 were calculated, in a supercell of 80 atoms whose images lie 11.6 Å apart. There, at one mean-value k-point, away from Γ, VASP relaxed eleven defect structures with PBEsol, and then, with r²SCAN, the best at each charge that the defect held. A relaxation stops, often at its first step in the second functional, once it is predicted to gain under 4 meV more in the first or 8 meV in the second, and that gain is counted. One that runs out of steps may have up to 50 meV left. The size correction (after Kumagai and Oba) uses a static permittivity of 15.4 to 17.5 by axis.", "Where La has a partly filled d or f shell, its levels are less sure, since r²SCAN misplaces such a shell.", "The remaining notes are on the crystal's structure and ground state.", "The gap in r²SCAN is typically 20 to 30% too narrow, by our tests."], "caution": "Some of these results are doubtful; see the notes after them.", "values": {"host_band_gap_eV": 5.77, "stable_charges": null, "transition_levels": [{"charges": "+1/0", "above_valence_band_eV": null, "below_conduction_band_eV": null}, {"charges": "0/-1", "above_valence_band_eV": null, "below_conduction_band_eV": null}], "formation_energy_with_fermi_level_at_valence_band_top_eV": {"+1": -3.13, "0": null, "-1": 6.68}, "formation_energy_with_fermi_level_in_mid_gap_eV": -0.24, "growth_for_these_energies": {"favours_the_defect": "most", "chemical_potentials_from_elements_at_0_K_eV": {"La": -4.94, "Sr": -3.47}, "in_equilibrium_with": ["elemental Sb", "solid La₂O₃ from the Materials Project", "solid Y₂O₃ from the Materials Project", "solid La₃SbO₇ from the Materials Project"]}, "unpaired_electrons": {"+1": 0, "0": 1, "-1": 0}}, "structure": {"cell": {"a": 5.814, "b": 5.865, "c": 10.07, "beta": 125.03}, "sites": [["Sr", "4e", 0.2583, 0.0328, 0.7505], ["Y", "2a", 0, 0, 0], ["Sb", "2d", 0.5, 0, 0.5], ["O", "4e", 0.1893, 0.0201, 0.2651], ["O", "4e", 0.2683, 0.7008, 0.039], ["O", "4e", 0.3438, 0.228, 0.0414]], "relaxed_in": "r²SCAN", "starting_structure": "a calculated one from the Materials Project"}, "ground_state": {"method": "r²SCAN", "program": "our DFT code", "energy_above_hull_meV_per_atom": 0, "magnetic_order": "none"}, "notes_on_the_results": {"notes": ["Aligned by the mean electrostatic potential, HSE06's valence-band top lies 0.80 eV below r²SCAN's, and its conduction-band bottom 0.23 eV above r²SCAN's, whose gap is 4.74 eV with the supercell's settings. These values leave out spin–orbit coupling, which hardly changes the ground state's gap. Unless it is said below, a deep level stays put while those edges move, so its depth changes by that edge's shift.", "The charges' crossing (+1/−1) lies 4.91 eV above the valence-band top.", "At a charge of +1, it has 8 O at 2.44 to 2.86 Å, where Sr had 8 O at 2.53 to 2.93 Å. At a charge of −1, it has 8 O at 2.29 to 2.93 Å, where Sr had 8 O at 2.53 to 2.93 Å. At a charge of 0 the defect has the localised electron. 30% of its orbital is on one Sb, with 51% in all on six O nearby. The Sb's 6 bonds to O, of 1.98 to 2.01 Å, lengthen by between 0.09 and 0.15 Å.", "The following capture's numbers are only for information, and aren't settled, since the energy of one of its two charges isn't. At a charge of 0 the defect can capture a hole from the valence-band top, which frees 4.63 eV. The atoms then move, by 1.9 amu^½ Å in mass-weighted distance, and give 1.48 eV to phonons, so the emission peaks at 3.15 eV. Of that relaxation, 0.35 eV is the correction for the cell's size, mostly for the ions' polarisation beyond it. The motion and its forces are only those within the cell. By the forces that set off that motion, the phonons' mean energy is 73 meV, and so the Huang–Rhys factor is 20. That makes the band 0.78 eV wide at half its height in the cold, and 0.82 eV at 300 K. The two states' parabolas cross 1.7 eV up, which is the classical barrier to capture without light. Any error in HSE06's gap passes into these energies.", "At a charge of 0 the electron is loosely trapped. In our tests such ones came out up to 1.1 eV deeper than in HSE06, so that charge's energy and levels aren't settled.", "These numbers aren't settled, and are only for information. The charges that came out stable are +1, 0 and −1. With the Fermi level at the valence-band top, the formation energy came out at 1.50 eV at a charge of 0. A localised carrier's energy is from an orbital of the distorted cell without it, and moves with its band edge from r²SCAN to HSE06. Counted from the valence-band top, the runs put the level (+1/0) at 4.63 eV and the level (0/−1) at 5.18 eV.", "O₂ is taken as no richer than at 1000 K and 1 bar, and all else is at 0 K. With the Fermi level less than 3.13 eV above the valence-band top its energy is below zero, so it would form until it had pushed the Fermi level back.", "Only the nearest neighbours are listed, so longer bonds may be left out. HSE06 often makes so wide a gap too narrow, by a few tenths of an eV or, in the widest, by over 2 eV, so levels may lie further from one edge or both than is given, and one just inside the true gap may be missed. The edges' error also passes into the formation energies of charged states, and of those with a shallow or localised carrier.", "The remaining notes are on the crystal's structure and ground state.", "Learned potentials relaxed some other structures of this formula and put them higher, and DFT didn't calculate them, so one may still be lower."], "on_the_method": {"known_error": "Twenty donors' levels were 0.15 eV from measured ones on average, but the seven deeper than 0.1 eV were 0.4 off and the worst 1.4; formation energies were 0.5 eV off for Schottky and Frenkel pairs, nearly all in halides, and a like calculation of neutral oxygen vacancies was 0.8 eV off."}}, "run_times": {"this_property": ["Our DFT code, r²SCAN single point (20 atoms, 36 k-points): 12 s on 4 vCPUs (AMD EPYC).", "Our DFT code, HSE06 single point with band energies (20 atoms, 24 k-points, bands at 4 k-points): 97 s on 16 vCPUs (AMD EPYC).", "Our DFT code, r²SCAN single point with band energies (20 atoms, 64 k-points, bands at 4 k-points): 16 s on 4 vCPUs (AMD EPYC).", "Our DFT code, r²SCAN DFPT Γ-point phonons, permittivity and Born charges with their ground state (20 atoms, 36 k-points, further k-points of its own for the field's response): 40 s on 16 vCPUs (AMD EPYC).", "pydefect, finite-size charge corrections, 16 runs: 2 to 3 s each on 4 vCPUs, summing to 45 s.", "Its runs, timed or not, include those on the perfect crystal, and any on an element, but not those behind its hull of competing phases."]}}